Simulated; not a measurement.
{"formula": "Cs3Tl2I2Br5", "space_group": "I4/mmm", "property": "electric field gradients and quadrupole couplings", "method": {"name": "r²SCAN+rVV10", "program": "dft", "known_error": "In our tests on 74 crystals, 83 quadrupole couplings of various elements lay typically 10% from the measured ones, and within 25% four times in five, though small ones can be far off."}, "notes": ["The gradients are for atoms at rest. Vzz is the tensor's principal value of largest size. A coupling is the size of eQVzz/h, for the isotope's tabulated quadrupole moment Q (Stone, IAEA, INDC(NDS)-0833, 2021). A site's number counts its element's sites in the structure's order.", "Spin–orbit coupling is left out, which can move the gradients at and beside Tl and I. In our tests it moved some heavy elements' by next to nothing, and Bi's in Bi₂Se₃ by over half.", "We haven't compared a gradient at Tl with measurement, so the known error doesn't cover it."], "caution": "Some of these results are doubtful; see the notes after them.", "values": {"sites": {"Cs1": {"Vzz_1e21_V_per_m2": 1.1, "asymmetry": 0.0, "isotope": "133Cs", "quadrupole_coupling_size_MHz": 0.091, "highest_NQR_line_MHz": 0.02}, "Cs2": {"Vzz_1e21_V_per_m2": -0.82, "asymmetry": 0.0, "isotope": "133Cs", "quadrupole_coupling_size_MHz": 0.068, "highest_NQR_line_MHz": 0.015}, "Tl": {"Vzz_1e21_V_per_m2": -2.26, "asymmetry": 0.0}, "I": {"Vzz_1e21_V_per_m2": 28.4, "asymmetry": 0.0, "isotope": "127I", "quadrupole_coupling_size_MHz": 472, "highest_NQR_line_MHz": 142}, "Br1": {"Vzz_1e21_V_per_m2": 28.8, "asymmetry": 0.0, "Vzz_axis": "along c (towards a neighbouring Tl)", "isotope": "79Br", "quadrupole_coupling_size_MHz": 215, "highest_NQR_line_MHz": 108}, "Br2": {"Vzz_1e21_V_per_m2": 30.2, "asymmetry": 0.07, "Vzz_axis": "at right angles to c (towards a neighbouring Tl)", "isotope": "79Br", "quadrupole_coupling_size_MHz": 225, "highest_NQR_line_MHz": 113}}}, "structure": {"cell": {"a": 5.738, "c": 30.126}, "sites": [["Cs", "2a", 0, 0, 0], ["Cs", "4e", 0, 0, 0.1736], ["Tl", "4e", 0, 0, 0.4031], ["I", "4e", 0, 0, 0.3004], ["Br", "2b", 0, 0, 0.5], ["Br", "8g", 0, 0.5, 0.092]], "relaxed_in": "r²SCAN+rVV10", "starting_structure": "a calculated one from the Alexandria database"}, "ground_state": {"method": "r²SCAN+rVV10", "program": "dft", "energy_above_hull_meV_per_atom": 27, "magnetic_order": "none"}, "notes_on_the_results": {"notes": ["By Löwdin's projections, Br1's p orbital along the axis of Vzz holds 1.59 electrons, and the two across it 1.88 each on average; Br2's p orbital along the axis of Vzz holds 1.58 electrons, and the two across it 1.87 each on average. These counts move charge from anions to cations, so they compare only between sites with like neighbours, and to about 0.03 electron. In our tests such counts followed large changes of a gradient, but not always those of about 10%.", "At Cs1, Cs2, Tl and I, a coarser mesh of k-points may change the gradient by up to a quarter, or by 0.04 × 10²¹ V/m² where it is small.", "The remaining notes are on the crystal's structure and ground state.", "In our runs, under 1% of the halogen-rich crystals that began from a measured structure were metals without moments. So the real crystal may distort, split its valences or take moments, and have a gap, though HSE06 seldom opened one in such a metal's own structure."]}, "run_times": {"this_property": ["r²SCAN+rVV10 single point with electric field gradients, 2 runs (12 atoms): 16 s (243 k-points) and 29 s (512 k-points) on 16 vCPUs (Intel Xeon).", "r²SCAN+rVV10 single point (12 atoms, 243 k-points): 25 s on 16 vCPUs (Intel Xeon).", "Together these used 19 vCPU-minutes."]}}